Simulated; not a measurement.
{"formula": "HoCd3", "space_group": "Cmcm", "property": "electric field gradients and quadrupole couplings", "method": {"name": "r²SCAN", "program": "our DFT code", "known_error": "In our tests on 74 crystals, 83 quadrupole couplings of various elements lay typically 10% from the measured ones, and within 25% four times in five, though small ones can be far off."}, "notes": ["The gradients are for atoms at rest. Vzz is the tensor's principal value of largest size. A site's number counts its element's sites in the structure's order.", "In our tests on five metals of lanthanides with 4f in the core, each relaxed in both codes, our DFT code's and VASP's gradients at atoms other than the lanthanide and Pt differed by up to a quarter, and small ones and their asymmetries by more.", "The remaining notes are on the crystal's structure and ground state.", "Ho is calculated as trivalent, with its 4f electrons held in the core, so their moment and levels are left out. Its PAW file is pslibrary's, regenerated with an added f projector that was set by agreement with VASP."], "values": {"sites": {"Ho": {"Vzz_1e21_V_per_m2": null}, "Cd1": {"Vzz_1e21_V_per_m2": 7.82, "asymmetry": 0.36, "Vzz_axis": "along b"}, "Cd2": {"Vzz_1e21_V_per_m2": -8.48, "asymmetry": 0.67, "Vzz_axis": "at 54° to its shortest bond (to Cd)"}}}, "structure": {"cell": {"a": 7.05, "b": 10.81, "c": 4.817}, "sites": [["Ho", "4c", 0, 0.1359, 0.25], ["Cd", "4c", 0, 0.6752, 0.25], ["Cd", "8g", 0.2155, 0.4059, 0.25]], "relaxed_in": "r²SCAN", "starting_structure": "a calculated one from the Materials Project"}, "ground_state": {"method": "r²SCAN", "program": "our DFT code", "energy_above_hull_meV_per_atom": 0, "magnetic_order_without_4f_moments": "none"}, "notes_on_the_results": {"notes": ["In 10²¹ V/m², Vzz comes out as −7.35 (asymmetry 0.29) at Ho. That isn't given as a value, since the 4f electrons are frozen as a round shell, which leaves out their own gradient."]}, "run_times": {"this_property": ["Our DFT code, r²SCAN single point with electric field gradients, 2 runs (8 atoms): 13 s (1,100 k-points) and 22 s (2,112 k-points) on 16 vCPUs (AMD EPYC)."]}}